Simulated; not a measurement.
{"formula": "LaSc", "space_group": "Cmcm", "property": "magnetic ground state among collinear orders", "method": {"name": "r²SCAN", "program": "dft", "known_error": "On metals with no moment on V to Ni or in an f shell in our tests, it told rightly whether a magnet has a net moment or is an antiferromagnet in 4 of 7, gave moments to 7 of 18 that have no magnetic order, and made weak magnets' moments several times too large. Its competing phases and elements may have used any of our builds. Put on one zero, their energies agreed within 0.13 meV per atom in nine of ten, but about one magnetic run in fifty ended in another state."}, "notes": ["The moments are spins alone, and a site's is that within a sphere whose radius is about 0.4 of its atom's shortest bond.", "r²SCAN can give a metal moments that are too large, or that the real one lacks, and can choose the wrong order."], "caution": "Some of these results are doubtful; see the notes after them.", "structure": {"cell": {"a": 3.48, "b": 13.4, "c": 5.464}, "sites": [["La", "4c", 0, 0.1643, 0.25], ["Sc", "4c", 0, 0.4386, 0.25]], "relaxed_in": "r²SCAN", "starting_structure": "a calculated one from the Alexandria database"}, "values": {"magnetic_order": "antiferromagnetic", "kind_of_order_is_decided_in_this_method": true, "net_moment_μB_per_formula_unit": 0.0, "site_moments_μB": {"Sc": [0.13, -0.13]}, "list_of_orders": [{"order": "the ground state's order (spins opposed in half of the Sc–Sc pairs at 3.17 Å, all at 3.46 Å and half at 6.86 Å)", "energy_meV_per_magnetic_atom": -13.2}, {"order": "spins opposed in none of the Sc–Sc pairs at 3.17 Å, all at 3.46 Å and half at 6.86 Å (0.4 μB on Sc)", "energy_meV_per_magnetic_atom": -11.3}, {"order": "spins opposed in all of the Sc–Sc pairs at 3.17 Å, all at 3.46 Å and half at 6.86 Å", "energy_meV_per_magnetic_atom": -9.4}, {"order": "spins opposed in half of the Sc–Sc pairs at 3.17 Å, none at 3.46 Å and all at 6.86 Å (0.3 μB on Sc)", "energy_meV_per_magnetic_atom": -3.9}, {"order": "parallel spins (0.3 μB on Sc)", "energy_meV_per_magnetic_atom": 0}]}, "ground_state": {"method": "r²SCAN", "program": "dft", "energy_above_hull_meV_per_atom": 70}, "notes_on_the_results": {"notes": ["By their coarse meshes of k-points, the list's energies can be several meV off.", "Spins are opposed in half of the Sc–Sc pairs at 3.19 Å and in all at 3.48 Å. The spins form (111) layers 1.1 to 1.8 Å apart, two up and two down.", "This is the lowest state found from ten collinear starts. The list's distances and energies, per Sc, are from rougher runs with fewer k-points, on the structure relaxed from parallel spins. With the two compared states relaxed and with the full k-points, this state lies 19.3 meV per Sc below parallel spins. The list leaves out further states, from +1.6 up.", "In its magnetic order, a distortion strains the crystal by up to 0.2% and shifts atoms by up to 0.02 Å, which is averaged out in the structure that is given."]}}